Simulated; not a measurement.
{"formula": "ZrO2", "space_group": "P2_1/c", "property": "doping limits", "method": {"name": "r²SCAN supercells of the charged native defects, at one k-point, corrected for their size, and set against HSE06's band edges", "program": "VASP 6.6.1, with our DFT code for the band edges and the permittivity, and pydefect 0.10.1 for the correction", "known_error": "Where two crystals' limits differed by 0.75 eV or more, the one with the lower value had reached the higher measured carrier density in 26 of 26 p-type pairs, mostly against three oxides, and 36 of 47 n-type ones, and in wide gaps the limits can be too hopeful by 0.7 eV or more."}, "notes": ["The limits are from vacancies of Zr and O; interstitial Zr and O; the antisites O on Zr and Zr on O. Net charges are in brackets, with any spin. With its electrons paired, each is taken at its usual charges, or, if it has none, at growing charges of both signs, up to one that is too great for it, and beyond 4 only as far as its ions' full charges lead. Unpaired electrons are tried where one of those states has a level for them. A listed state needn't be the defect's stable one anywhere in the gap, and at a high charge may include carriers that the host traps beside it. The supercell has 72 atoms, and its images lie 9.6 Å apart. There, at one mean-value k-point, away from Γ, VASP relaxed 48 defect structures with PBEsol, and then, with r²SCAN, each defect's best at each charge that it held. A relaxation stops, often at its first step in the second functional, once it is predicted to gain under 4 meV more in the first or 8 meV in the second, and that gain is counted. One that runs out of steps may have up to 50 meV left. The size correction (after Kumagai and Oba) uses a static permittivity of 17 to 23 by axis.", "A limit is the Fermi level at which the first of these native defects costs nothing, and says nothing of whether a dopant dissolves or is shallow.", "Aligned by the mean electrostatic potential, HSE06's valence-band top lies 0.70 eV below r²SCAN's, and its conduction-band bottom 0.36 eV above r²SCAN's, whose gap is 4.15 eV with the supercell's settings. HSE06 can make a gap this wide too narrow, and both limits too hopeful. In our tests the limits were up to 0.7 eV too hopeful in main-group oxides and nitrides, and the gaps fell shortest in salts, while those of titanates and a tantalate were about right. The chemical potentials are bounded by the crystal's competing phases, calculated in our DFT code with r²SCAN at 0 K, and by O₂ at 1000 K and 1 bar, with free energies from CODATA and the NIST-JANAF tables. Any lower form of its own formula is ignored.", "The remaining notes are on the crystal's structure and ground state.", "The gap in r²SCAN is typically 20 to 30% too narrow, by our tests."], "caution": "The crystal's structure or ground state is in some doubt; see the notes after the results.", "values": {"host_band_gap_eV": 5.21, "p_type_limit_above_valence_band_eV": 1.1, "n_type_limit_below_conduction_band_eV": -0.38, "growth_for_these_limits": "the best for each doping"}, "structure": {"cell": {"a": 5.154, "b": 5.226, "c": 5.331, "beta": 99.41}, "sites": [["Zr", "4e", 0.2239, 0.0421, 0.2903], ["O", "4e", 0.0503, 0.7573, 0.0222], ["O", "4e", 0.4311, 0.1671, 0.6554]], "relaxed_in": "r²SCAN", "starting_structure": "a calculated one from the Open Quantum Materials Database"}, "ground_state": {"method": "r²SCAN", "program": "our DFT code", "energy_above_hull_meV_per_atom": 0, "magnetic_order": "none"}, "notes_on_the_results": {"notes": ["p-type limit: 1.10 eV, counted from the valence-band top into the gap. With the Fermi level there, the O vacancy (2+) costs nothing. This is in the growth that favours p-type doping most, with chemical potentials, counted from the elements at 0 K, of −9.03 eV for Zr and −1.10 eV for O, in equilibrium with O₂ gas at 1000 K and 1 bar.", "In that growth, with the Fermi level at the valence-band top, the formation energies, in the order in which the donors would pin it, are −2.21 eV for the O vacancy (2+), −1.53 eV for interstitial Zr (4+), −1.80 eV for Zr on O (6+), 0.43 eV for Zr on O (5+, spin 1/2), 1.28 eV for interstitial Zr (3+, spin 1/2), 3.09 eV for Zr on O (4+), 1.34 eV for the O vacancy (+, spin 1/2), 6.11 eV for Zr on O (3+, spin 1/2), 9.67 eV for Zr on O (2+) and 13.66 eV for Zr on O (+, spin 1/2). Around the O vacancy (2+), its 3 nearest Zr (at first 2.05 to 2.16 Å away) move about 0.2 Å outwards.", "n-type limit: −0.38 eV, counted from the conduction-band bottom into the gap, and so inside the band. Only with the Fermi level there would the Zr vacancy (4−) cost nothing. In a gap this wide, the error in that edge leaves it open whether n-type doping is hindered. This is in the growth that favours n-type doping most, with chemical potentials, counted from the elements at 0 K, of −0.39 eV for Zr and −5.42 eV for O, in equilibrium with solid ZrO (structure by analogy). The limit depends on how stable solid ZrO really is, for which only a predicted structure was used.", "In that growth, with the Fermi level at the conduction-band bottom, the formation energies, in the order in which the acceptors would pin it, are 1.51 eV for the Zr vacancy (4−), 1.28 eV for interstitial O (2−), 4.26 eV for O on Zr (6−), 6.60 eV for O on Zr (5−, spin 1/2), 5.00 eV for the Zr vacancy (3−, spin 1/2), 8.20 eV for O on Zr (4−), 5.12 eV for Zr on O (2−), 10.61 eV for O on Zr (3−, spin 1/2), 4.39 eV for interstitial O (−, spin 1/2), 5.66 eV for Zr on O (−, spin 1/2), 13.27 eV for O on Zr (2−) and 16.72 eV for O on Zr (−, spin 1/2). Around the Zr vacancy (4−), its 7 nearest O (at first 2.05 to 2.27 Å away) move about 0.2 Å outwards.", "O on Zr (2+) and O on Zr (+) are left out, since each doesn't hold that charge here, and takes electrons from the valence band or from distant atoms. Zr on O (4−) and Zr on O (3−) are left out, since each doesn't hold that charge here, and gives electrons to the conduction band or to distant atoms. Whether a defect holds a charge was tested only in PBEsol or r²SCAN, so a state that is left out might be held with the Fermi level between r²SCAN's band edge and HSE06's. The n-type limit lies beyond r²SCAN's own band edge, so such a state could pin the Fermi level sooner. One of the runs for O on Zr (4−) gave no usable energy, so a cheaper form may have been missed.", "The remaining notes are on the crystal's structure and ground state.", "The crystal's relaxation moved far from the starting structure."]}, "run_times": {"this_property": ["Our DFT code, r²SCAN single point (12 atoms, 72 k-points): 22 s on 4 vCPUs (Intel Xeon).", "Our DFT code, HSE06 single point with band energies (12 atoms, 40 k-points, bands at 3 k-points): 31 s on 16 vCPUs (AMD EPYC).", "Our DFT code, r²SCAN single point with band energies (12 atoms, 126 k-points, bands at 4 k-points): 12 s on 4 vCPUs (Intel Xeon).", "Our DFT code, r²SCAN DFPT Γ-point phonons, permittivity and Born charges with their ground state (12 atoms, 72 k-points, further k-points of its own for the field's response): 23 s on 16 vCPUs (AMD EPYC).", "pydefect, finite-size charge corrections, 69 runs: 2 to 3 s each on 4 vCPUs, summing to 3.0 min.", "Its runs, timed or not, include those on the perfect crystal, and any on an element, but not those behind its hull of competing phases."]}}